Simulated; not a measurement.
{"formula": "Sr3Hg2Sb4", "space_group": "C2/m", "property": "plasma frequency and Fermi velocity", "method": {"name": "r²SCAN+rVV10", "program": "The DFT code and BoltzTraP2 26.3.1", "known_error": "In our tests on 28 metals, its plasma frequencies missed the measured ones by 13% in the median and were mostly too high, most of all in the magnets Fe and FeSn, at 1.7 and 2.6 times the measured."}, "notes": ["BoltzTraP2 interpolated the bands from 4469 irreducible k-points. The sums over the Fermi surface are at 300 K, without spin–orbit coupling. The plasma frequency is Drude's, unscreened. All electrons are taken to have one mean free path λ, which isn't calculated. Correlations that make electrons heavier are left out."], "caution": "Some of these results are doubtful; see the notes after them.", "structure": {"cell": {"a": 17.213, "b": 4.791, "c": 7.3, "beta": 112.52}, "sites": [["Sr", "2a", 0, 0, 0], ["Sr", "4i", 0.1404, 0, 0.6144], ["Hg", "4i", 0.3395, 0, 0.0154], ["Sb", "4i", 0.2098, 0, 0.2219], ["Sb", "4i", 0.4898, 0, 0.6823]], "relaxed_in": "r²SCAN+rVV10", "starting_structure": "a calculated one from the Open Quantum Materials Database"}, "values": {"plasma_frequency_eV": 1.23, "rms_fermi_velocity_1e5_m_per_s": 3.72, "resistivity_times_mean_free_path_1e-16_ohm_m2": 131, "lowest_plasma_frequency_eV": 0.66, "highest_plasma_frequency_eV": 1.54, "resistivity_times_mean_free_path_along_best_axis_1e-16_ohm_m2": 89.5, "resistivity_times_mean_free_path_along_worst_axis_1e-16_ohm_m2": 397}, "ground_state": {"method": "r²SCAN+rVV10", "program": "dft", "energy_above_hull_meV_per_atom": 0, "magnetic_order": "none"}, "notes_on_the_results": {"notes": ["The plasma frequency is 1.54 eV at 3° from c, 1.32 along b and 0.66 at 3° from the normal to the bc plane, with a root mean square of 1.23. On their own k-mesh, these sums have 0.13 states per eV and atom at the Fermi level.", "The resistivity times λ is 89.5 × 10⁻¹⁶ Ω m² at 3° from c, 109 along b and 397 at 3° from the normal to the bc plane, with a harmonic mean of 131.", "In this method it has few carriers, whose number rests on a slight overlap of the bands, so these figures are only rough."]}, "run_times": {"this_property": ["r²SCAN+rVV10 single point with band energies, 10 runs (9 atoms, 200 k-points): from 8 s (bands at 262 k-points) to 1.7 min (bands at 1,708 k-points) on 16 vCPUs, summing to 7.7 min.", "BoltzTraP2, band interpolation and Boltzmann transport, 4 runs (9 atoms, 4 bands): from 3 s (86 irreducible k-points) to 17 s (1,708 irreducible k-points) on 4 vCPUs (AMD EPYC), summing to 28 s.", "BoltzTraP2, band interpolation and Boltzmann transport (9 atoms, 4 bands, 4,469 irreducible k-points): 42 s on 32 vCPUs (Intel Xeon).", "Together these used 2.5 vCPU-hours."]}}